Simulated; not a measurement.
{"formula": "FeI2", "space_group": "P-3m1", "property": "relaxed structure and ground state", "method": {"name": "rev-vdW-DF2", "program": "VASP 6.6.1", "in_general": "The crystal is relaxed with density functional theory in VASP, a plane-wave PAW code, using rev-vdW-DF2, a nonlocal van der Waals functional, with spin. DFT starts from a learned potential's guess (PET-MAD or PET-OMat) where that lies near the starting structure, and from the starting structure too where the guess goes far. A few collinear magnetic orders are tried wherever a moment survives, and the relaxation keeps the starting symmetry unless such an order lowers it. All this is at 0 K, for perfectly ordered crystals, without zero-point energy, spin–orbit coupling or a Hubbard U. VASP gives the energies, forces and stresses, and our own optimiser moves the atoms and the cell, with the stress corrected for the finite cutoff.", "caveats": ["This functional's exchange is a GGA's, which makes a magnetic insulator's gap far too narrow, or closes it. In our test rev-vdW-DF2 gave NiCl₂ 1.0 eV, where HSE06 gave 4.2.", "The ground state's runs didn't search the filling of the open d or f shell, so a state of lower energy, perhaps with a gap, may have been missed."]}, "notes": ["This functional's exchange is a GGA's, which makes a magnetic insulator's gap far too narrow, or closes it. In our test rev-vdW-DF2 gave NiCl₂ 1.0 eV, where HSE06 gave 4.2."], "values": {"volume_Å3_per_atom": 30.14, "density_g_per_cm3": 5.69, "formation_energy_eV_per_atom": -0.079, "band_gap_eV": 0.0, "magnetic_order": "antiferromagnetic", "net_spin_moment_μB_per_formula_unit": 0.0, "largest_atomic_spin_moment_μB": 3.39}, "structure": {"cell": {"a": 3.963, "c": 6.647}, "sites": [["Fe", "1a", 0, 0, 0], ["I", "2d", "1/3", "2/3", 0.2438]], "relaxed_in": "rev-vdW-DF2", "starting_structure": "a calculated one from the Materials Project", "before_relaxation": {"space_group": "P-3m1", "cell": {"a": 4.038, "c": 7.041}, "sites": [["Fe", "1a", 0, 0, 0], ["I", "2d", "1/3", "2/3", 0.2272]]}}, "measured": ["Measured at an unlisted temperature: a = 4.040 Å and c = 6.750 Å (Wyckoff, Crystal Structures, volume 1, 1963; COD 9009103). The relaxed volume is 5.2% smaller. Only the cell is compared, since that entry's coordinates are uncertain."], "notes_on_the_results": {"notes": ["Relaxed FeI₂: space group P-3m1, 3 atoms in the primitive cell, 30.14 Å³ per atom, 5.69 g/cm³", "Neighbours: Fe has 6 I at 2.80 Å [FeI₆ octahedron]. I has 3 Fe at 2.80 Å. The shortest Fe–Fe distance is 3.96 Å.", "The strongest bonds, judged by their lengths, form layers, and the shortest contact between those is I–I at 4.10 Å.", "Formation energy: −0.079 eV per atom, from ferromagnetic bcc Fe (space group Im-3m) and solid I₂ (space group Cmce).", "Magnetism: antiferromagnetic, with no net moment. Spins are parallel out to 3.96 Å, and opposed in all of the Fe–Fe pairs at 6.65 Å and in none at 6.86 Å. The spins form alternating (001) layers, 6.6 Å apart. The moments within atomic spheres, whose radii are about 0.4 of each atom's shortest bond and so grow with it, are Fe ±3.39, I ±0.16 μB.", "This is the lowest state found from 11 collinear starts. On the structure relaxed from parallel spins, rougher runs with fewer k-points give the states these energies in meV per Fe, by the share of Fe–Fe pairs that are opposed: this order (none at 3.97 Å, all at 6.71 Å and none at 6.87 Å), −14.4; parallel, 0; 2/3 at 3.97 Å, none at 6.71 Å and 2/3 at 6.87 Å, +28; 2/3 at 3.97 Å, all at 6.71 Å and 2/3 at 6.87 Å, +31. With each relaxed and with the full k-points, this state lies 14.9 meV per Fe below parallel spins. The list leaves out further states, from +38 up.", "The Fe ions lie on a symmetry axis with their d level partly filled. Uniform strains that split it led to no clearly lower state, but no run started from a Jahn–Teller distortion that alternates from ion to ion. So rev-vdW-DF2 could have missed a gap that needs such a distortion, or an order of the orbitals or charges.", "Band gap (rev-vdW-DF2): none, so it is a metal. The density of states at the Fermi level, averaged over about 0.1 eV, is 0.90 per eV per atom."]}, "run_times": {"this_calculation": ["VASP, rev-vdW-DF2 single point, 17 runs (light settings): from 15 s (3 atoms, 196 k-points) to 5.2 min (12 atoms, 48 k-points, spin-polarised) on 16 vCPUs, summing to 29 min.", "The learned potential PET-OMat, finite-difference Hessian to precondition DFT's relaxation, 7 runs: from 7 s to 11 s (both of those: 3 atoms) on 4 vCPUs (AMD EPYC), summing to 64 s.", "VASP, rev-vdW-DF2 relaxation, 7 runs: from 49 s (3 atoms, 144 k-points, 3 steps) to 10 min (6 atoms, 768 k-points, spin-polarised, 3 steps) on 16 vCPUs (AMD EPYC), summing to 26 min.", "VASP, rev-vdW-DF2 single point with band energies (6 atoms, 768 k-points, bands at 95 k-points, spin-polarised): 5.0 min on 16 vCPUs (Intel Xeon).", "Together these used 16 vCPU-hours."]}}